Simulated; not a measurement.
{"material": "amorphous SiO₂/largely crystalline HfO₂ with an oxide layer of 50% Rb and 50% Zr", "family": "dipole layers between amorphous silica and largely crystalline hafnia", "design": {"dopant": "Rb", "codopant": "Zr", "share": 50}, "added_cations_1e14_per_cm2": {"Rb": 3.63, "Zr": 3.63}, "method": "Learned potentials made this structure. NEP89 quenched the two films, and PET-MAD relaxed them, and then, with every mass set to 25 u, melted the middle of the stack at 5000 K, held it at 3200 K for 4.5 ps, cooled it to 1400 K in 9 ps and then to 100 K, and relaxed it. r²SCAN at 500 eV (PAW, Γ point, dipole correction) then relaxed it for up to 12 steps, towards 0.12 eV/Å. Atoms tagged 0 stayed where the potentials put them, and those tagged 2 moved as one body. The undoped stacks' and crystalline oxides' values were calculated beforehand in the DFT code, with the same PAW files. A threshold shift is the vacuum step of a blank, which is the same stack with a layer of HfO₂, less this stack's.", "check_against_measurements": "This method missed its check: for six elements, differences between mean shifts were 0.32 V off, where 0.25 was allowed and predicting no change gives 0.44. That supports a large change's direction, and not its size. The other quantities are unchecked. No measured shift was compared for Rb. No measured shift was compared for Zr.", "limits": "There is no silicon channel, gate metal or fixed charge, and the layer was put at the interface by hand. The potentials have no explicit long-range electrostatics. PET-MAD's energies favour large dipoles more than r²SCAN's do, so it probably exaggerates differences between layers. The slab's free faces can set its gap. The melt's height is fixed by an assumed volume for each oxide, which the added thickness mostly repeats.", "note": "This is one small glass. Its step scatters from glass to glass by 0.6 to 1.2 V, depending on the layer, so only the mean of many is a prediction. A state's shares are as the DFT code divides it among the atoms, and another division would give other shares.", "zero_of_the_shifts": "The blank only adds HfO₂ to HfO₂, which should shift nothing, yet its vacuum step lies 0.26 ± 0.05 V from that of the stack with no layer, for an unknown cause. So the zero of these shifts is unsure by about that much, and those from the blank were mostly more negative than the measured ones.", "threshold_shift_of_all_cells_V": {"mean": -1.13, "standard_error": 0.084, "cells": 127, "mean_from_the_stack_with_no_layer": -0.869}, "r2SCAN": {"vacuum_step_hafnia_less_silica_eV": 0.638, "slab_gap_eV": 3.531, "highest_filled_state_shares": {"O": 0.95, "Si": 0.0, "Hf": 0.04, "Zr": 0.0, "Rb": 0.0}, "lowest_empty_state_shares": {"O": 0.73, "Si": 0.23, "Hf": 0.0, "Zr": 0.0, "Rb": 0.03}, "threshold_shift_V": -2.02, "largest_force_left_eV_per_angstrom": 0.096, "dopants": {"Rb": {"effective_coordination_number": 5.03, "oxygen_bond_angstrom": 2.941, "share_of_its_oxygens_on_Si": 0.45, "share_of_its_oxygens_on_Hf": 0.4}, "Zr": {"effective_coordination_number": 4.82, "oxygen_bond_angstrom": 2.059, "share_of_its_oxygens_on_Si": 0.06, "share_of_its_oxygens_on_Hf": 0.76}}, "Si_O_Si_bridges": 47, "oxygens_on_one_Si": 2, "O_O_bonds": 0}, "structure_from_the_learned_potentials": {"cell_angstrom": [10.5, 10.5, 29.0], "elements": "O O O O O O O O Si O Si O O O Si O Si O O Si O Si O O Si Si Si O O O Si O O O Si O Si O O O Si O O O O O O O O Si Si Si Si O Si O O O O Si O O Si O Si O Si O O O Si Si Hf O O Hf Hf O O O O Hf O O O O O Hf O Hf O O O O Hf O O Hf O Hf O Hf O O O O O O Hf O O O O Hf Hf Hf O Hf O O Hf O O O Hf O Hf O O O Hf Hf O O Hf O Hf O O O Hf O Hf O O Zr Zr O O Zr O Rb Rb Rb O Zr O O O Rb O O", "tags": "001010101101101100101000000111100101010101101000101000101111001110101011212122221212212111121121211212122211222212112122112122122122112111121211111111111111111111", "positions_angstrom": [[5.346, 7.885, 5.343], [6.791, 5.822, 5.744], [7.69, 8.86, 12.014], [0.037, 2.566, 6.559], [6.42, 7.813, 9.72], [3.437, 4.273, 7.978], [8.727, 5.554, 11.978], [1.665, 0.792, 5.591], [3.726, 9.066, 11.058], [6.416, 10.235, 10.14], [1.586, 2.216, 6.353], [7.322, 4.912, 9.84], [0.528, 9.254, 10.482], [2.336, 8.826, 7.089], [7.546, 0.635, 9.383], [1.722, 3.447, 9.758], [7.77, 0.373, 6.192], [4.191, 5.452, 5.72], [6.081, 6.02, 12.059], [1.474, 7.513, 7.566], [5.197, 1.851, 11.999], [8.383, 5.905, 6.013], [7.542, 0.557, 7.787], [5.347, 9.317, 7.54], [9.937, 8.491, 5.803], [5.214, 8.133, 8.654], [2.143, 9.734, 5.728], [0.434, 4.039, 11.898], [5.09, 8.808, 11.871], [3.936, 8.569, 9.535], [10.195, 0.046, 10.97], [5.153, 6.782, 7.739], [8.458, 3.424, 7.878], [2.652, 2.513, 11.976], [2.932, 2.97, 8.793], [3.316, 0.12, 11.151], [5.375, 6.476, 6.142], [7.99, 9.728, 14.497], [8.534, 5.994, 7.638], [2.524, 8.112, 11.59], [9.028, 3.075, 6.38], [7.104, 3.592, 12.176], [9.883, 4.958, 9.647], [8.937, 9.77, 5.893], [0.476, 6.654, 11.436], [9.098, 7.178, 5.266], [3.725, 9.862, 5.287], [1.899, 6.135, 6.786], [7.207, 2.066, 10.084], [8.52, 4.809, 8.749], [6.463, 8.825, 10.989], [2.922, 4.879, 6.547], [5.168, 9.394, 5.911], [10.449, 7.977, 7.258], [8.184, 10.101, 12.986], [0.84, 8.941, 5.024], [8.993, 0.156, 9.915], [0.476, 1.456, 10.979], [9.75, 10.264, 12.512], [1.256, 2.844, 11.181], [6.382, 10.398, 5.478], [2.355, 1.893, 7.74], [1.239, 7.818, 10.61], [4.043, 2.262, 9.725], [6.774, 2.124, 11.648], [8.192, 1.866, 5.684], [3.82, 1.649, 11.214], [2.261, 3.598, 5.755], [1.606, 7.243, 9.158], [8.988, 4.465, 5.529], [10.11, 5.287, 11.214], [7.199, 5.109, 11.48], [3.96, 2.47, 23.551], [3.237, 10.394, 15.506], [2.672, 4.223, 23.921], [5.528, 7.693, 18.715], [1.295, 4.222, 22.451], [0.173, 9.472, 22.154], [7.953, 5.965, 21.96], [7.947, 9.467, 21.96], [3.94, 1.849, 17.838], [3.957, 9.47, 23.551], [6.864, 6.038, 18.372], [5.426, 5.971, 22.153], [5.111, 7.72, 23.972], [6.825, 4.286, 20.306], [2.699, 9.47, 21.968], [5.645, 4.377, 18.53], [1.135, 9.515, 18.613], [0.254, 4.188, 18.748], [9.126, 9.869, 17.949], [7.917, 7.719, 23.912], [6.774, 0.794, 20.268], [4.232, 6.151, 18.172], [1.294, 7.723, 22.453], [3.992, 9.222, 18.128], [2.666, 0.72, 23.922], [2.738, 9.36, 19.846], [4.06, 4.071, 19.737], [3.963, 5.97, 23.549], [9.291, 0.788, 20.11], [6.546, 4.222, 22.446], [4.057, 0.576, 19.999], [10.358, 7.723, 23.976], [5.113, 4.221, 23.973], [2.669, 7.723, 23.924], [9.48, 2.618, 18.293], [1.539, 4.257, 20.342], [9.206, 9.47, 23.544], [2.703, 5.974, 21.967], [0.175, 2.472, 22.155], [5.422, 9.472, 22.156], [6.386, 0.499, 16.644], [9.208, 2.471, 23.544], [5.569, 0.754, 18.487], [0.146, 0.812, 18.517], [5.109, 0.722, 23.975], [2.96, 2.288, 19.811], [7.916, 0.723, 23.908], [10.356, 0.721, 23.972], [10.366, 7.953, 17.838], [6.671, 9.411, 18.563], [7.919, 4.224, 23.921], [9.306, 7.899, 19.721], [6.539, 0.722, 22.443], [7.949, 2.479, 21.96], [8.195, 9.583, 19.894], [0.178, 5.973, 22.16], [10.36, 4.22, 23.974], [1.518, 0.798, 20.301], [1.292, 0.722, 22.451], [9.207, 5.969, 23.546], [5.126, 4.336, 16.57], [9.818, 5.933, 18.284], [6.542, 7.722, 22.442], [1.589, 7.933, 16.654], [2.852, 5.971, 19.806], [1.554, 2.473, 18.322], [9.0, 7.869, 16.399], [2.701, 2.468, 21.969], [8.306, 6.068, 19.842], [5.423, 2.472, 22.155], [8.116, 2.548, 19.854], [9.318, 4.281, 20.194], [1.593, 7.547, 20.244], [7.471, 9.334, 16.498], [2.449, 1.612, 16.395], [2.625, 3.426, 15.527], [3.558, 6.682, 15.247], [3.288, 5.13, 16.452], [7.506, 1.025, 12.583], [5.667, 2.244, 14.889], [6.848, 6.121, 14.974], [0.234, 8.2, 14.254], [1.897, 5.287, 18.004], [3.459, 8.565, 16.26], [0.676, 0.877, 16.527], [4.088, 7.694, 20.145], [6.838, 7.673, 20.356], [3.508, 5.519, 12.633], [5.772, 8.14, 16.524], [6.583, 2.567, 18.427]]}, "structure_after_r2SCAN": {"cell_angstrom": [10.5, 10.5, 29.0], "elements": "O O O O O O O O Si O Si O O O Si O Si O O Si O Si O O Si Si Si O O O Si O O O Si O Si O O O Si O O O O O O O O Si Si Si Si O Si O O O O Si O O Si O Si O Si O O O Si Si Hf O O Hf Hf O O O O Hf O O O O O Hf O Hf O O O O Hf O O Hf O Hf O Hf O O O O O O Hf O O O O Hf Hf Hf O Hf O O Hf O O O Hf O Hf O O O Hf Hf O O Hf O Hf O O O Hf O Hf O O Zr Zr O O Zr O Rb Rb Rb O Zr O O O Rb O O", "tags": "001010101101101100101000000111100101010101101000101000101111001110101011212122221212212111121121211212122211222212112122112122122122112111121211111111111111111111", "positions_angstrom": [[5.346, 7.885, 5.343], [6.791, 5.822, 5.744], [7.688, 8.904, 12.079], [0.037, 2.566, 6.559], [6.429, 7.842, 9.709], [3.437, 4.273, 7.978], [8.724, 5.498, 11.967], [1.665, 0.792, 5.591], [3.723, 9.057, 11.05], [6.457, 10.225, 10.172], [1.586, 2.216, 6.353], [7.313, 4.921, 9.812], [0.589, 9.244, 10.378], [2.336, 8.826, 7.089], [7.563, 0.62, 9.39], [1.744, 3.487, 9.752], [7.77, 0.373, 6.192], [4.191, 5.452, 5.72], [6.132, 6.163, 11.96], [1.474, 7.513, 7.566], [5.22, 1.77, 11.978], [8.383, 5.905, 6.013], [7.542, 0.557, 7.787], [5.347, 9.317, 7.54], [9.937, 8.491, 5.803], [5.214, 8.133, 8.654], [2.143, 9.734, 5.728], [0.416, 4.001, 11.885], [5.081, 8.818, 11.871], [3.935, 8.578, 9.522], [10.258, 0.038, 10.864], [5.153, 6.782, 7.739], [8.458, 3.424, 7.878], [2.656, 2.498, 11.972], [2.932, 2.97, 8.793], [3.287, 0.105, 11.158], [5.375, 6.476, 6.142], [8.313, 9.878, 14.52], [8.534, 5.994, 7.638], [2.534, 8.088, 11.58], [9.028, 3.075, 6.38], [6.986, 3.633, 12.13], [9.883, 4.936, 9.635], [8.937, 9.77, 5.893], [0.46, 6.637, 11.391], [9.098, 7.178, 5.266], [3.725, 9.862, 5.287], [1.899, 6.135, 6.786], [7.242, 2.058, 10.083], [8.52, 4.809, 8.749], [6.479, 8.804, 11.031], [2.922, 4.879, 6.547], [5.168, 9.394, 5.911], [10.449, 7.977, 7.258], [8.302, 10.146, 12.976], [0.84, 8.941, 5.024], [9.036, 0.137, 9.834], [0.533, 1.453, 10.856], [9.836, 10.28, 12.403], [1.278, 2.846, 11.157], [6.382, 10.398, 5.478], [2.355, 1.893, 7.74], [1.252, 7.792, 10.601], [4.031, 2.239, 9.721], [6.78, 2.121, 11.644], [8.192, 1.866, 5.684], [3.826, 1.628, 11.219], [2.261, 3.598, 5.755], [1.627, 7.214, 9.142], [8.988, 4.465, 5.529], [10.11, 5.266, 11.208], [7.185, 5.144, 11.451], [4.778, 2.796, 23.67], [3.945, 10.742, 15.608], [3.489, 4.549, 24.04], [6.309, 8.015, 18.849], [2.112, 4.548, 22.57], [0.99, 9.798, 22.273], [8.77, 6.291, 22.079], [8.764, 9.793, 22.079], [4.757, 2.2, 17.94], [4.774, 9.796, 23.67], [7.67, 6.369, 18.484], [6.243, 6.297, 22.272], [5.928, 8.046, 24.091], [7.646, 4.625, 20.418], [3.516, 9.796, 22.087], [6.46, 4.701, 18.67], [1.904, 9.834, 18.719], [1.055, 4.528, 18.861], [9.896, 10.226, 18.056], [8.734, 8.045, 24.031], [7.587, 1.125, 20.381], [5.047, 6.44, 18.328], [2.111, 8.049, 22.572], [4.726, 9.509, 18.227], [3.483, 1.046, 24.042], [3.515, 9.686, 19.96], [4.87, 4.377, 19.861], [4.78, 6.296, 23.668], [10.101, 1.115, 20.233], [7.363, 4.548, 22.565], [4.865, 0.898, 20.092], [11.175, 8.049, 24.095], [5.93, 4.547, 24.092], [3.486, 8.049, 24.043], [10.287, 2.953, 18.413], [2.346, 4.58, 20.45], [10.023, 9.796, 23.663], [3.52, 6.3, 22.086], [0.992, 2.799, 22.274], [6.239, 9.798, 22.275], [7.168, 0.85, 16.749], [10.025, 2.797, 23.663], [6.382, 1.111, 18.611], [0.925, 1.134, 18.643], [5.926, 1.048, 24.094], [3.762, 2.613, 19.944], [8.733, 1.049, 24.028], [11.173, 1.047, 24.092], [11.129, 8.28, 17.907], [7.432, 9.746, 18.68], [8.736, 4.55, 24.04], [10.098, 8.234, 19.797], [7.356, 1.048, 22.562], [8.766, 2.805, 22.08], [8.983, 9.913, 20.009], [0.995, 6.299, 22.279], [11.177, 4.546, 24.094], [2.327, 1.118, 20.405], [2.109, 1.048, 22.57], [10.024, 6.295, 23.666], [5.958, 4.657, 16.697], [10.599, 6.262, 18.361], [7.359, 8.048, 22.562], [2.343, 8.314, 16.709], [3.648, 6.296, 19.943], [2.366, 2.801, 18.431], [9.783, 8.286, 16.445], [3.518, 2.794, 22.088], [9.108, 6.402, 19.96], [6.24, 2.798, 22.274], [8.936, 2.881, 19.984], [10.138, 4.623, 20.306], [2.391, 7.87, 20.354], [8.167, 9.642, 16.619], [3.24, 1.986, 16.54], [3.43, 3.769, 15.622], [4.35, 6.99, 15.412], [4.12, 5.458, 16.61], [7.6, 1.076, 12.574], [6.356, 2.551, 14.993], [7.78, 6.399, 15.222], [1.049, 9.86, 14.696], [2.695, 5.636, 18.122], [4.213, 8.896, 16.361], [1.438, 1.258, 16.616], [4.886, 8.03, 20.273], [7.648, 8.005, 20.464], [3.709, 5.648, 12.979], [6.536, 8.43, 16.67], [7.408, 2.898, 18.554]]}, "run_times": ["melt and quench of 2 cells with the learned potential PET-MAD, 64 runs (162 atoms): 2,123 to 4,220 s each on 4 vCPUs (AMD EPYC, Intel Xeon).", "r²SCAN relaxation, 127 runs (162 atoms): 100 to 1,238 s each on 16 vCPUs (AMD EPYC, Intel Xeon).", "HSE06 single point, 4 runs (162 atoms): 411 to 592 s each on 16 vCPUs (AMD EPYC)."]}